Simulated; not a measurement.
{"formula": "KF", "space_group": "Fm-3m", "property": "relaxed structure and ground state", "method": {"name": "vdW-DF2", "program": "VASP 6.6.1", "in_general": "The crystal is relaxed with density functional theory in VASP, a plane-wave PAW code, using vdW-DF2, a nonlocal van der Waals functional, with spin. DFT starts from a learned potential's guess (PET-MAD or PET-OMat) where that lies near the starting structure, and from the starting structure too where the guess goes far. A few collinear magnetic orders are tried wherever a moment survives, and the relaxation keeps the starting symmetry unless such an order lowers it. All this is at 0 K, for perfectly ordered crystals, without zero-point energy, spin–orbit coupling or a Hubbard U. VASP gives the energies, forces and stresses, and our own optimiser moves the atoms and the cell, with the stress corrected for the finite cutoff."}, "values": {"volume_Å3_per_atom": 19.61, "density_g_per_cm3": 2.46, "formation_energy_eV_per_atom": -3.031, "band_gap_eV": 5.8, "least_direct_gap_eV": 5.8, "magnetic_order": "none"}, "structure": {"cell": {"a": 5.393}, "sites": [["K", "4a", 0, 0, 0], ["F", "4b", 0.5, 0.5, 0.5]], "relaxed_in": "vdW-DF2", "starting_structure": "a measured one from the Crystallography Open Database", "before_relaxation": {"space_group": "Fm-3m", "cell": {"a": 5.347}, "sites": [["K", "4a", 0, 0, 0], ["F", "4b", 0.5, 0.5, 0.5]]}}, "measured": ["Measured at an unlisted temperature: a = 5.347 Å (Wyckoff, Crystal Structures, volume 1, 1963; COD 9008652). The relaxed volume is 2.6% larger."], "notes_on_the_results": {"notes": ["Relaxed KF: space group Fm-3m, 2 atoms in the primitive cell, 19.61 Å³ per atom, 2.46 g/cm³", "Neighbours: K has 6 F at 2.70 Å [KF₆ octahedron]. F has 6 K at 2.70 Å. The shortest K–K distance is 3.81 Å.", "Formation energy: −3.031 eV per atom, from bcc K (space group Im-3m) and F₂ molecules.", "Magnetism: no moments survive from a start with parallel spins.", "Band gap (vdW-DF2): 5.80 eV, direct, at Γ."]}, "run_times": {"this_calculation": ["VASP, vdW-DF2 single point, 2 runs (2 atoms): 6 s (5×5×5 k-mesh, spin-polarised, light settings) and 9 s (8×8×8 k-mesh) on 16 vCPUs (AMD EPYC).", "The learned potential PET-OMat, finite-difference Hessian to precondition DFT's relaxation (2 atoms): 7 s on 4 vCPUs (AMD EPYC).", "VASP, vdW-DF2 relaxation (2 atoms, 5×5×5 k-mesh, 3 steps): 29 s on 16 vCPUs (Intel Xeon).", "VASP, vdW-DF2 single point with band energies (2 atoms, 6×6×6 k-mesh, bands at 70 k-points): 18 s on 16 vCPUs (AMD EPYC).", "Together these used 17 vCPU-minutes."]}}